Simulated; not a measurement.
{"formula": "Cs2NaAsBr6", "space_group": "Fm-3m", "property": "refractive index and optical absorption", "method": {"name": "r²SCAN+rVV10 by independent particles, moved to HSE06's gap, without excitons, local fields, phonons or spin–orbit coupling", "program": "dft", "known_error": "In our tests on 54 crystals with direct gaps over 1.2 eV, it missed the refractive index measured below the gap by 3% on average, while Abbe numbers were about a quarter too high, and absorption near the edge was often only half the measured."}, "notes": ["The onsets share the error of HSE06's gap. In our tests on 150 semiconductors to which it gave 1 to 4 eV, HSE06 missed the measured gap by 0.3 eV on average, and was up to about 1 eV too narrow in ionic ones.", "The remaining notes are on the crystal's structure and ground state.", "The gap of a halide in r²SCAN+rVV10 is typically 25 to 35% too narrow, by our tests."], "structure": {"cell": {"a": 10.988}, "sites": [["Cs", "8c", 0.25, 0.25, 0.25], ["Na", "4a", 0, 0, 0], ["As", "4b", 0.5, 0.5, 0.5], ["Br", "24e", 0.2597, 0, 0]], "relaxed_in": "r²SCAN+rVV10", "starting_structure": "a calculated one from the Materials Project"}, "values": {"refractive_index_at_long_wavelengths": 2.04, "electronic_permittivity": 4.16, "refractive_index_at_589_nm": 2.15, "abbe_number": 11, "onset_of_direct_absorption_at_1_per_μm_eV": 3.44, "onset_above_band_gap_eV": 0.25, "onset_of_direct_absorption_at_10_per_μm_eV": 3.56, "direct_absorption_at_589_nm_per_μm": 0, "efficiency_of_an_ideal_solar_cell_0.5_μm_thick_by_direct_absorption_percent": 1.4}, "ground_state": {"method": "r²SCAN+rVV10", "program": "dft", "energy_above_hull_meV_per_atom": 25, "magnetic_order": "none"}, "notes_on_the_results": {"notes": ["Every transition is moved up by 0.49 eV, which makes the least direct gap 3.44 eV, as in HSE06. The band gap in HSE06 is 3.19 eV, and without phonons nothing is absorbed between the two.", "The transition across r²SCAN+rVV10's least direct gap, at L, is allowed: its Kane energy 2|p|²/m is 1.96 eV, as a mean over polarisations.", "Up to 10 eV, the mean ε₂, smoothed by 0.1 eV, has peaks of 6.2 at 4.4 eV, 5.8 at 5.4 eV and 5.1 at 8.3 eV.", "Sunlight (AM1.5G) offers 1.1 mA/cm² above the band gap of 3.19 eV, of which a film 500 nm thick on a mirror, with no reflection at its front, absorbs 0.5 by direct transitions. With only the radiative loss of a perfect absorber with that gap, a film's efficiency would be 1.4%."]}, "run_times": {"this_property": ["HSE06 single point with band energies (10 atoms, 3×3×3 k-mesh, bands at 3 k-points): 10 s on 16 vCPUs (AMD EPYC).", "r²SCAN+rVV10 single point with independent-particle optics (10 atoms, 4×4×4 k-mesh, 100 bands, k·p interpolation between the k-points): 19 s on 4 vCPUs (Intel Xeon).", "r²SCAN+rVV10 single point with independent-particle optics (10 atoms, 4×4×4 k-mesh, 1 k-point for the optics, 24 empty bands): 14 s on 4 vCPUs (Intel Xeon).", "Together these used 4.9 vCPU-minutes."]}}